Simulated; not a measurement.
{"formula": "NbCo2Pd", "space_group": "P4/mmm", "property": "orbital make-up of the electronic states", "method": {"name": "r²SCAN, with Löwdin's projections of the states", "program": "our DFT code", "known_error": "In our tests on 61 crystals, our DFT code and VASP agreed within 0.05 eV on a centre and 1 point on a share nine times in ten, but another choice of orbitals often changes a share by 10 to 60% of itself, and typically moves a centre by 0.1 eV, or by 0.3 for an early metal's d and 0.7 for a metal's p."}, "notes": ["Our DFT code projects the states on free atoms' orbitals, made orthogonal by Löwdin's method, and our own script averages over energy, so counts and shares are approximate.", "A shell's centre is the mean energy of the middle 80% of its filled states, over all its element's atoms, and its marks are the means around their 10% and 90% points. Its count includes its share of the bonds, so a formally empty shell has one too.", "Energies are from the Fermi level, and states are counted down to −12 eV, or −17 for Nb 4d. A shell may have gaps between its marks, so its centre is a mean and needn't be a level. Weight in a distant band can pull a mark far out, and the centre too.", "Densities of states are of both spins, and are converged to about 5%, except beside narrow peaks and in dips. Those at the Fermi level are averaged over about 0.1 eV, so beside a steep edge they take in its tail.", "The rest of the states lies in shells that aren't named, such as most elements' outer s, or in no orbital, as between the atoms. Most metals' empty p shells aren't projected on, so their neighbours' counts and shares take in part of that weight.", "The remaining notes are on the crystal's structure and ground state.", "r²SCAN puts the magnetic metals Cr, Fe and Co too low in energy beside many of their compounds, so one that has been made can seem unstable, most of all where that element is among its competing phases.", "r²SCAN can give a metal moments that are too large, or that the real one lacks, and can choose the wrong order."], "values": {"filled_shells": {"Nb 4d": {"electrons_per_atom": 4.2, "centre_eV": -3.48, "lower_mark_eV": -5.8, "upper_mark_eV": -1.4}, "Co 3d": {"electrons_per_atom": 7.9, "centre_eV": -2.13, "lower_mark_eV": -4.2, "upper_mark_eV": -0.9}, "Pd 4d": {"electrons_per_atom": 9.1, "centre_eV": -4.46, "lower_mark_eV": -5.8, "upper_mark_eV": -2.0}}, "states_at_the_fermi_level_per_eV_per_atom": 0.3, "mean_states_per_eV_per_atom_in_ranges_from_the_fermi_level": {"−1.5 to 0 eV": 1.05, "−0.3 to 0 eV": 0.27, "0 to 0.3 eV": 0.39, "0 to 1.5 eV": 1.24}, "shares_at_the_fermi_level_percent": {"Co 3d": 66, "Nb 4d": 16, "Pd 4d": 8, "the rest": 9}, "states_at_the_fermi_level_per_eV_per_atom_of_its_element": {"Nb 4d": 0.19, "Co 3d": 0.39, "Pd 4d": 0.1}}, "structure": {"cell": {"a": 3.813, "c": 3.589}, "sites": [["Nb", "1a", 0, 0, 0], ["Co", "2e", 0, 0.5, 0.5], ["Pd", "1c", 0.5, 0.5, 0]], "relaxed_in": "r²SCAN", "starting_structure": "a calculated one from the Alexandria database"}, "ground_state": {"method": "r²SCAN", "program": "our DFT code", "energy_above_hull_meV_per_atom": 117, "magnetic_order": "ferromagnetic"}, "notes_on_the_results": {"notes": ["Within 1.5 eV of the Fermi level the density of states, per eV and atom and averaged over about 0.1 eV, is highest (2.03) at −1.20 eV. Within 1.5 eV of the Fermi level it is lowest (0.27) at −0.15 eV."]}, "run_times": {"this_property": ["Our DFT code, r²SCAN single point with density of states (4 atoms, 810 k-points, 5,202-point k-mesh for the density of states, spin-polarised): 57 s on 4 vCPUs (Intel Xeon)."]}}